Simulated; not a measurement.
{"formula": "BaGeMoO5", "space_group": "C2/c", "property": "Bader charges", "method": {"name": "r²SCAN+U (U = 2.7 eV on Mo), with Bader's analysis of the density", "program": "our DFT code", "known_error": "In our tests on over 100 crystals, our DFT code's and VASP's mean charges of an element differed by 0.01 e in the median, and by about 0.3 e at most, in perchlorates, where our DFT code's match a calculation with all the electrons."}, "notes": ["Sites are numbered by element in the order of the structure's list, and are given only where an element's atoms differ by 0.05 e or more.", "A Bader charge is not an oxidation state: in a salt it's usually smaller, and in an alloy it also counts how the atoms share the space.", "Our own script averages the atoms' charges, and gives any maximum of the density on a bond between two like atoms of a non-metal or metalloid to those atoms.", "The remaining notes are on the crystal's structure and ground state.", "In r²SCAN+U, our DFT code puts Mo₂O₃, of which our lists have no measured sample, 0.2 eV per Mo below a mixture of Mo and MoO₂, with the metal at its fitted energy. VASP, whose U acts on other orbitals, puts it 0.1 eV above. So the energy of a reaction in which trivalent Mo changes its valence is unsure by a few tenths of an eV per Mo, which can bear on the energy above the hull.", "The gap in r²SCAN+U may be too narrow, but a U on Mo or W can also open a gap in a crystal that is really a metal.", "r²SCAN+U can choose the wrong magnetic order, or give one to a crystal that really has none."], "structure": {"cell": {"a": 7.055, "b": 9.512, "c": 7.465, "beta": 114.05}, "sites": [["Ba", "4e", 0, 0.3343, 0.25], ["Ge", "4e", 0, 0.6913, 0.25], ["Mo", "4a", 0, 0, 0], ["O", "4e", 0, 0.0495, 0.25], ["O", "8f", 0.0929, 0.2066, 0.6061], ["O", "8f", 0.1937, 0.4231, 0.9084]], "relaxed_in": "r²SCAN+U (U = 2.7 eV on Mo)", "starting_structure": "a calculated one from the Alexandria database"}, "values": {"mean_charges_e": {"Ba": 1.63, "Ge": 2.44, "Mo": 2.38, "O": -1.29}, "charges_of_unlike_sites_e": {"O1": -1.16, "O2": -1.32, "O3": -1.33}, "mean_basin_volumes_Å3": {"Ba": 23.1, "Ge": 8.0, "Mo": 10.9, "O": 14.5}}, "ground_state": {"method": "r²SCAN+U", "program": "our DFT code", "energy_above_hull_meV_per_atom": 14, "magnetic_order": "antiferromagnetic"}, "run_times": {"this_property": ["Our DFT code, r²SCAN+U single point with Bader charges (32 atoms, 90 k-points, spin-polarised): 27 s on 16 vCPUs (AMD EPYC)."]}}